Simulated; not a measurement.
{"formula": "Na3LiMn2O6", "space_group": "C2/m", "property": "relaxed structure and formation energy", "method": {"name": "r²SCAN+U (U = 1.7 eV on Mn)", "program": "dft", "known_error": "On oxides and halides with a U in our tests, it missed measured formation enthalpies by 0.03 eV per atom and volumes by 1% on average. Its competing phases and elements may have used any of our builds. Put on one zero, their energies agreed within 0.13 meV per atom in nine of ten, but about one magnetic run in fifty ended in another state."}, "notes": ["A learned potential took the relaxation's first steps, and DFT finished it. No distortion of lower symmetry was looked for, except any that an order of spins or orbitals brings, so the crystal may be unstable against one.", "The hull is built from a list of measured and predicted phases of these elements, in the same method. Most of those were relaxed by a learned potential and then loosely by DFT, which in a few left the potential's cell as it was.", "The energies of the metals with a U, and of O₂, F₂ and Cl₂, each have a shift that is fitted to measured formation enthalpies.", "A label such as Na1 counts that element's sites, in the structure's order.", "The formation energy is relative to bcc Na, bcc Li, Mn's fitted energy and O₂'s fitted energy.", "Our list of phases has no other structure of this formula, so none was compared.", "In our tests on oxides, the gap in r²SCAN with a U missed measured ones by 0.5 eV on average, and was about as often too wide as too narrow.", "r²SCAN+U can choose the wrong magnetic order, or give one to a crystal that really has none."], "caution": "Some of these results are doubtful; see the notes after them.", "structure": {"cell": {"a": 5.06, "b": 8.767, "c": 5.524, "beta": 107.86}, "sites": [["Na", "2a", 0, 0, 0], ["Na", "4g", 0, 0.3418, 0], ["Li", "2d", 0, 0.5, 0.5], ["Mn", "4h", 0, 0.1671, 0.5], ["O", "4i", 0.2075, 0, 0.6962], ["O", "8j", 0.2458, 0.3202, 0.6974]], "relaxed_in": "r²SCAN+U (U = 1.7 eV on Mn)", "before_relaxation": {"source": "a calculated one from the Alexandria database", "space_group": "C2/m", "cell": {"a": 5.162, "b": 8.941, "c": 5.618, "beta": 107.97}, "sites": [["Na", "2a", 0, 0, 0], ["Na", "4g", 0, 0.3413, 0], ["Li", "2d", 0, 0.5, 0.5], ["Mn", "4h", 0, 0.1671, 0.5], ["O", "4i", 0.2074, 0, 0.6971], ["O", "8j", 0.2462, 0.3201, 0.6976]]}}, "values": {"formation_energy_eV_per_atom": -2.026, "energy_above_hull_meV_per_atom": 0, "band_gap_eV": 2.44, "gap_is_direct": false, "least_direct_gap_eV": 2.62, "density_g_per_cm3": 4.01, "volume_Å3_per_atom": 9.72, "magnetic_order": "ferromagnetic", "kind_of_order_is_decided_in_this_method": false, "net_moment_μB_per_formula_unit": 6.0, "dimensions_of_bonding": 3, "is_polar": false, "nearest_neighbours_Å": {"Mn–O": 1.92, "Li–O": 2.09, "Na–O": 2.24}, "neighbours": {"Na1": "6 O (2 at 2.24 and 4 at 2.37 Å) [NaO₆ octahedron, angles 75 to 105°]", "Na2": "6 O (2 at 2.27, 2 at 2.33 and 2 at 2.38 Å) [NaO₆ octahedron, angles 74 to 107°]", "Li": "6 O (2 at 2.09 and 4 at 2.10 Å) [LiO₆ octahedron, angles 82 to 98°]", "Mn": "6 O (2 at 1.92 and 4 at 1.93 Å) [MnO₆ octahedron, angles 81 to 94°]", "O1": "2 Mn at 1.93 Å, 1 Li at 2.09 Å and 3 Na (1 at 2.24 and 2 at 2.33 Å)", "O2": "2 Mn at 1.92 and 1.93 Å, 1 Li at 2.10 Å and 3 Na (1 at 2.27, 1 at 2.37 and 1 at 2.38 Å)"}, "shortest_distances_of_other_pairs_Å": {"Na–Na": 2.77, "Mn–Mn": 2.92, "Li–Mn": 2.92, "Na–Li": 3.09, "Na–Mn": 3.12}, "lowest_mixture_of_other_formulas": [{"formula": "Na2MnO3", "space_group": "C2/m", "share_of_atoms": 0.75, "formation_energy_eV_per_atom": -1.938, "structure_is_from": "the Materials Project"}, {"formula": "Li2MnO3", "space_group": "C2/m", "share_of_atoms": 0.25, "formation_energy_eV_per_atom": -2.198, "structure_is_from": "the Materials Project"}], "energy_above_that_mixture_meV_per_atom": -23}, "notes_on_the_results": {"notes": ["Through its 6 O, each Na shares edges with 6 Na, 2 Li and 4 Mn, and corners with 2 Li and 4 Mn. Through its 6 O, Li shares edges with 6 Na and 6 Mn, and corners with 6 Na. Through its 6 O, Mn shares edges with 6 Na, 3 Li and 3 Mn, and corners with 6 Na.", "The relaxed crystal is itself among the listed phases, one from Alexandria.", "The magnetic order is undecided, since the lowest states are too close to rank with confidence.", "The gap depends on the order: in r²SCAN+U and on the same k-points, another state, with opposed spins and no net moment, has a gap that is 0.18 eV wider.", "Occupations of the d shells' natural orbitals, out of 1 for each spin, with U = 1.7 eV on Mn: Mn, majority 0.99 × 3, 0.50 × 2 and minority 0.32 × 2, 0.12 × 2, 0.11.", "The band gap is indirect, from the zone-boundary point k = (0, 1, 0) to a point near k = (0.24, 1, 0.31). Both edges of the gap belong to the majority spin. The least direct gap within one spin lies at a point near k = (0.6, 0.01, −0.54). Here k is in the reciprocal axes of the conventional cell."]}, "run_times": {"relaxation_and_ground_state": ["The learned potential PET-OMat, first guess at the structure, which DFT may not use (12 atoms): 10 s on 4 vCPUs (AMD EPYC).", "r²SCAN+U single point, 8 runs (12 atoms): from 7 s (100 k-points, spin-polarised) to 15 s (96 k-points, spin-polarised, light settings) on 4 vCPUs, summing to 92 s.", "r²SCAN+U single point, 15 runs (spin-polarised): from 4 s (24 atoms, 48 k-points, light settings) to 43 s (48 atoms, 96 k-points) on 16 vCPUs, summing to 2.5 min.", "r²SCAN+U relaxation (12 atoms, 100 k-points, spin-polarised, 6 steps): 11 s on 16 vCPUs (Intel Xeon).", "r²SCAN+U single point with band energies, 3 runs (12 atoms, 384 k-points, spin-polarised): from 11 s (bands at 91 k-points) to 26 s (bands at 151 k-points) on 16 vCPUs, summing to 58 s.", "Together these used 65 vCPU-minutes."]}}